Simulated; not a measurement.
{"formula": "NaTiGe(PO4)3", "space_group": "R-3", "property": "spin–orbit splittings at the band edges", "method": {"name": "r²SCAN with spin–orbit coupling", "program": "dft", "known_error": "In our tests on 11 semiconductors with no atom heavier than tellurium, r²SCAN's split-off energies were typically 5% under the measured ones (in Carrier and Wei, arXiv:cond-mat/0403409), while its gaps are usually too narrow, and its spin splittings have had only one test against measurement (Sakano et al., arXiv:1205.3005)."}, "notes": ["The bands, and so the gap, were made self-consistent with spin–orbit coupling, with no atom moved.", "The crystal has an inversion, which with time reversal keeps every level twofold, so no band's spins are split.", "Coordinates of k are in the reciprocal axes of the conventional cell.", "The remaining notes are on the crystal's structure and ground state.", "In a wide-gap oxide of Ti, V, Nb, Ta, Mo or W, the gap in r²SCAN is typically 0 to 15% below the measured edge of absorption, by our tests."], "values": {"r²SCAN_gap_without_the_coupling_eV": 3.59, "r²SCAN_gap_with_the_coupling_eV": 3.59, "valence_top_at": "near k = (0.12, 0.25, 0.75)", "conduction_bottom_at": "zone-boundary point k = (0, 0.5, 1)", "valence_spin_splitting_meV": 0, "valence_spin_splitting_coefficient_α_eV_Å": 0, "conduction_spin_splitting_meV": 0, "conduction_spin_splitting_coefficient_α_eV_Å": 0}, "structure": {"cell": {"a": 8.274, "c": 21.791}, "sites": [["Na", "3a", 0, 0, 0], ["Na", "3b", 0, 0, 0.5], ["Ti", "6c", 0, 0, 0.144], ["Ge", "6c", 0, 0, 0.3526], ["P", "18f", 0.0037, 0.2889, 0.2526], ["O", "18f", 0.0159, 0.1981, 0.1929], ["O", "18f", 0.0126, 0.8239, 0.0867], ["O", "18f", 0.0597, 0.8483, 0.6934], ["O", "18f", 0.0679, 0.8643, 0.4062]], "relaxed_in": "r²SCAN", "starting_structure": "a calculated one from the Open Quantum Materials Database"}, "ground_state": {"method": "r²SCAN", "program": "dft", "energy_above_hull_meV_per_atom": 2, "magnetic_order": "none"}, "notes_on_the_results": {"notes": ["Without the coupling, neither edge is a threefold level that lies clear of the other bands, so no split-off energy is given."]}, "run_times": {"this_property": ["r²SCAN+SOC single point with band energies (36 atoms, 3×3×3 k-mesh, with a search for the band edges over many further k-points): 23 s on 16 vCPUs (Intel Xeon)."]}}